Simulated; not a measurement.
{"formula": "TaPd9Sn2", "space_group": "P4/mmm", "property": "optical response and colour of a metal", "method": {"name": "r²SCAN", "program": "dft", "known_error": "In our tests on 21 metals, its reflectance near 633 nm missed the measured one by 4 percentage points in the median, but by 19 to 28 in copper, TiN and AuAl₂, and in an earlier test by 38 in VN."}, "notes": ["The spectrum is that of independent particles, without local fields or spin–orbit coupling. The free electrons' damping isn't calculated, but taken as 0.1 eV. The transitions between bands are smeared by 0.1 eV, and their lifetimes, which would smooth peaks and dips, are left out.", "A reflectance is a flat surface's at normal incidence, and the colour is that of its mirror reflection in daylight. They and ε are means over polarisations. The film is free-standing and has that mean ε, and the sunlight is AM1.5G. The sphere is far smaller than the wavelength, and a value for a range is a mean over photon energy.", "The lowest plasmon is taken as the first energy at which ε₁ rises through zero with an ε₂ under 2, or under 5 if that zero is sharp."], "values": {"unscreened_plasma_energy_of_free_electrons_eV": 2.31, "least_unscreened_plasma_energy_over_polarisations_eV": 1.58, "polarisation_of_plasmon_and_onset": "across c", "lowest_plasmon_eV": null, "interband_onset_eV": null, "reflectance_percent": {"450 nm": 57, "550 nm": 64, "633 nm": 64, "650 nm": 64}, "permittivity_at_633_nm": {"ε1": -3.0, "ε2": 35}, "interband_ε2": {"0.5 eV": 34, "0.75 eV": 47, "1 eV": 34, "1.25 eV": 42, "1.5 eV": 52, "2 eV": 34, "3 eV": 16, "5 eV": 6.7}, "plasmonic_quality_−ε1/ε2_at_633_nm": 0.09, "colour_CIELAB": {"L*": 84, "a*": -3, "b*": 5, "C*": 6}, "sunlight_absorbed_by_an_opaque_piece_percent": 38, "daylight_through_a_10_nm_film_percent": 14, "width_of_hyperbolic_range_eV": 0.0, "absorption_of_a_small_sphere_in_water_um2_per_um3": {"400 to 700 nm": 12, "700 to 1350 nm": 2.6}, "mean_interband_ε2_from_800_to_2500_nm": 42}, "structure": {"cell": {"a": 3.972, "c": 11.98}, "sites": [["Ta", "1a", 0, 0, 0], ["Pd", "1c", 0.5, 0.5, 0], ["Pd", "2e", 0, 0.5, 0.5], ["Pd", "2h", 0.5, 0.5, 0.3287], ["Pd", "4i", 0, 0.5, 0.1578], ["Sn", "2g", 0, 0, 0.3353]], "relaxed_in": "r²SCAN", "starting_structure": "a calculated one from the Alexandria database"}, "ground_state": {"method": "r²SCAN", "program": "dft", "energy_above_hull_meV_per_atom": 3, "magnetic_order": "none"}, "notes_on_the_results": {"notes": ["The free electrons' plasma energy is 2.31 eV (2.6 across c and 1.6 along c). The plasmon is given for light polarised across c, where the crystal conducts best. That polarisation's ε₁ first rises through zero at 0.36 eV, but with an ε₂ of 47 that is too damped to count as a plasmon. That polarisation has no plasmon up to 24 eV.", "Up to 8 eV, the mean ε₂ of the transitions between bands has local peaks of 47 at 0.8 eV and 52 at 1.5 eV. For light polarised across c, the ε₂ of the transitions between bands is already over 1 at 0.3 eV, the lowest energy that is looked at, so no onset is given.", "At 633 nm, depending on the polarisation, it reflects 64% across c and 62% along c, a contrast of 2 points.", "The absorption of a small sphere of it in water has no strong, clear peak between 0.5 and 5 eV, but rises to 75 μm² per μm³ by 5 eV. The sphere's plasmon needs ε₁ near −3.5 and a small ε₂.", "From 2.95 eV to 3.25 eV, ε₁ is negative for one polarisation and positive for another, and that is the widest of several such stretches. But to count as hyperbolic it has to be larger in size than ε₂ in both, and no such range is 0.05 eV wide. Within that stretch it comes nearest at 3.12 eV, where ε is −5.5 + 15i across c and 0.82 + 16i along c."]}, "run_times": {"this_property": ["r²SCAN single point with independent-particle optics (12 atoms, 324 k-points, 162-point k-mesh for the optics, 212 bands, k·p interpolation between the k-points): 2.6 min on 4 vCPUs (AMD EPYC)."]}}